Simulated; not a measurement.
{"formula": "CsLiRuCl6", "space_group": "P312", "property": "effective masses", "method": {"name": "r²SCAN+rVV10 without spin–orbit coupling or phonons, as the bare bands' conductivity masses, averaged over each edge's carriers at 300 K", "program": "The DFT code and BoltzTraP2 26.3.1"}, "notes": ["A carrier's mass is the harmonic mean over directions.", "The distance to the next band is the least at one k-point, among the states within 0.1 eV of the edge.", "A density-of-states mass is that of one band with both spins which would hold as many carriers.", "The moments are held in their order, which a real crystal may have lost at 300 K. Another order, even of nearly the same energy, can halve or double a heavy mass.", "Coordinates of k are in the reciprocal axes of the conventional cell.", "The remaining notes are on the crystal's structure and ground state.", "Without a U, the gap in r²SCAN+rVV10 of a compound with moments on an open d shell can be several times too narrow.", "r²SCAN+rVV10 can choose the wrong magnetic order, or give one to a crystal that really has none."], "caution": "Some of these results are doubtful; see the notes after them.", "structure": {"cell": {"a": 6.293, "c": 7.744}, "sites": [["Cs", "1a", 0, 0, 0], ["Li", "1d", "1/3", "2/3", 0.5], ["Ru", "1f", "2/3", "1/3", 0.5], ["Cl", "6l", 0.3757, 0.0206, 0.6749]], "relaxed_in": "r²SCAN+rVV10", "starting_structure": "a calculated one from the Alexandria database"}, "values": {"electron_mass_mₑ": 9.3, "electron_masses_by_direction_mₑ": {"in the ab plane": 8.4, "along c": 12}, "electron_density_of_states_mass_mₑ": 7.6, "effective_density_of_conduction_states_at_300_K_per_cm3": 5.2e+20, "conduction_bottom_at": "M", "distance_to_the_next_conduction_band_of_its_spin_eV": 0.04, "distance_to_the_conduction_bottom_of_the_other_spin_eV": 1.49, "hole_mass_mₑ": 11, "hole_masses_by_direction_mₑ": {"in the ab plane": 8.6, "along c": 28}, "hole_density_of_states_mass_mₑ": 7.0, "effective_density_of_valence_states_at_300_K_per_cm3": 4.7e+20, "valence_top_at": "near k = (0.33, 0.33, 0.48)", "distance_to_the_next_valence_band_of_its_spin_eV": 1.23, "distance_to_the_valence_top_of_the_other_spin_eV": 0.58}, "ground_state": {"method": "r²SCAN+rVV10", "program": "dft", "energy_above_hull_meV_per_atom": 68, "magnetic_order": "ferromagnetic", "kind_of_order_is_decided_in_this_method": false}, "notes_on_the_results": {"notes": ["The gap of these bands, 0.40 eV, is well under HSE06's, 1.76, so their edges may be other states than the real ones, or have other shapes.", "The remaining notes are on the crystal's structure and ground state.", "The magnetic order is undecided, since the lowest states are too close to rank with confidence.", "The ground state leaves out spin–orbit coupling, which is strong on Ru, and can change or remove the moments, and with them the order and any gap."], "on_the_method": {"known_error": "We have no test on magnets or on bands as narrow as its electrons' and holes', whose masses depend strongly on the functional, and whose real carriers often hop as small polarons."}}, "run_times": {"this_property": ["r²SCAN+rVV10 single point with band energies, 5 runs (9 atoms, 192 k-points, spin-polarised): from 8 s (bands at 1 k-point) to 43 s (bands at 320 k-points) on 16 vCPUs (Intel Xeon), summing to 1.9 min.", "BoltzTraP2, band interpolation and Boltzmann transport (9 atoms, 3 bands, 77 irreducible k-points): 2 s on 4 vCPUs (Intel Xeon).", "Together these used 31 vCPU-minutes."]}}